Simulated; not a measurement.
{"formula": "TiTaTe4", "space_group": "C2/m", "property": "one free layer's structure and bands, and the energy to peel it off the crystal", "method": {"name": "r²SCAN+rVV10", "program": "dft", "known_error": "In our tests its exfoliation energies lay within the wide scatter of measurements for three crystals and 35% under the one measurement for a fourth, and of gapless layers only graphene has been compared, whose work function it put 0.3 eV too low."}, "notes": ["The layer's values leave out spin–orbit coupling.", "The shortest contact between the crystal's layers is Te–Te.", "The layer was relaxed with about 14 Å of vacuum between its images, keeping its symmetry, and wasn't tested for distortions or unstable vibrations. Its cell is converged to about 0.3% by its stress, with any steps made between relaxations in fixed cells.", "The space group and the ground state are the bulk crystal's, as are the sizes of the errors in the later notes, though their warnings about the method hold for the layer too."], "structure": {"free_layer": {"layer_group_in_its_standard_setting": "p2/m11", "cell": {"a": 3.733, "b": 6.482, "gamma": 90.0}, "columns": ["element", "x", "y", "height_Å"], "atoms": [["Ti", 0.0, 0.0, 0.0], ["Ta", 0.5, 0.5, 0.0], ["Te", 0.0, 0.67, -1.76], ["Te", 0.5, 0.1649, -1.742], ["Te", 0.5, 0.8351, 1.742], ["Te", 0.0, 0.33, 1.76]], "relaxed_in": "r²SCAN+rVV10"}, "bulk_crystal": {"cell": {"a": 15.029, "b": 3.744, "c": 6.489, "beta": 115.63}, "sites": [["Ti", "2a", 0, 0, 0], ["Ta", "2d", 0, 0.5, 0.5], ["Te", "4i", 0.1294, 0, 0.4601], ["Te", "4i", 0.3718, 0, 0.0361]], "relaxed_in": "r²SCAN+rVV10", "starting_structure": "a calculated one from the Open Quantum Materials Database"}}, "values": {"exfoliation_energy_meV_per_Å2": 22.8, "exfoliation_energy_meV_per_atom": 92, "layer_band_gap_eV": 0.0, "layer_states_at_fermi_level_per_eV_per_atom": 0.51, "layer_work_function_eV": 4.65, "layer_magnetic_order": "none", "layer_thickness_between_outermost_nuclei_Å": 3.52, "layer_strain_when_freed_percent": {"least": -0.3, "greatest": -0.1}, "layer_spacing_in_the_crystal_Å": 6.78, "shortest_contact_between_layers_Å": 3.91}, "ground_state": {"method": "r²SCAN+rVV10", "program": "dft", "energy_above_hull_meV_per_atom": 18, "magnetic_order": "none"}, "run_times": {"this_property": ["r²SCAN+rVV10 single point, 11 runs (6 atoms): from 15 s (135 k-points, spin-polarised, cell with vacuum) to 30 s (1,350 k-points) on 16 vCPUs (AMD EPYC), summing to 4.3 min.", "r²SCAN+rVV10 single point, 2 runs (6 atoms, 135 k-points, cell with vacuum): 17 to 18 s each on 4 vCPUs (AMD EPYC).", "r²SCAN+rVV10 relaxation in a fixed cell, 4 runs (6 atoms, 135 k-points, cell with vacuum): from 10 s (5 steps) to 14 s (4 steps) on 16 vCPUs (AMD EPYC), summing to 50 s.", "r²SCAN+rVV10 single point with band energies (6 atoms, 135 k-points, bands at 176 k-points, cell with vacuum): 13 s on 16 vCPUs (AMD EPYC).", "Together these used 88 vCPU-minutes."]}}